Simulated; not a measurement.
{"formula": "La4Rh2Au", "space_group": "I-42d", "property": "orbital make-up of the electronic states", "method": {"name": "r²SCAN, with Löwdin's projections of the states", "program": "our DFT code", "known_error": "In our tests on 61 crystals, our DFT code and VASP agreed within 0.05 eV on a centre and 1 point on a share nine times in ten, but another choice of orbitals often changes a share by 10 to 60% of itself, and typically moves a centre by 0.1 eV, or by 0.3 for an early metal's d and 0.7 for a metal's p."}, "notes": ["Our DFT code projects the states on free atoms' orbitals, made orthogonal by Löwdin's method, and our own script averages over energy, so counts and shares are approximate.", "A shell's centre is the mean energy of the middle 80% of its filled states, over all its element's atoms, and its marks are the means around their 10% and 90% points. Its count includes its share of the bonds, so a formally empty shell has one too.", "Energies are from the Fermi level, and states are counted down to −12 eV, or −17 for La 5d. A shell may have gaps between its marks, so its centre is a mean and needn't be a level. Weight in a distant band can pull a mark far out, and the centre too.", "Densities of states are of both spins, and are converged to about 5%, except beside narrow peaks and in dips. Those at the Fermi level are averaged over about 0.1 eV, so beside a steep edge they take in its tail.", "The rest of the states lies in shells that aren't named, such as most elements' outer s, or in no orbital, as between the atoms. Most metals' empty p shells aren't projected on, so their neighbours' counts and shares take in part of that weight.", "The d shell of La is wide enough to take in part of the neighbours' states, so its weight in the filled states and at the Fermi level can be too high.", "The f shell of La is empty in the free atom, so its count is mixed in from other states, and its weight in the filled states and at the Fermi level depends much on the projection.", "These states are calculated without spin–orbit coupling, which would split Au 5d."], "structure": {"cell": {"a": 9.289, "c": 8.838}, "sites": [["La", "16e", 0.0593, 0.1881, 0.3302], ["Rh", "8d", 0.3669, 0.25, 0.125], ["Au", "4a", 0, 0, 0]], "relaxed_in": "r²SCAN", "starting_structure": "a calculated one from the Alexandria database"}, "values": {"filled_shells": {"La 5d": {"electrons_per_atom": 2.1, "centre_eV": -2.07, "lower_mark_eV": -4.3, "upper_mark_eV": -0.3}, "La 4f": {"electrons_per_atom": 0.2, "centre_eV": -2.03, "lower_mark_eV": -3.9, "upper_mark_eV": -0.3}, "Rh 4d": {"electrons_per_atom": 8.3, "centre_eV": -2.57, "lower_mark_eV": -3.1, "upper_mark_eV": -2.0}, "Au 5d": {"electrons_per_atom": 9.5, "centre_eV": -5.29, "lower_mark_eV": -5.4, "upper_mark_eV": -5.1}}, "states_at_the_fermi_level_per_eV_per_atom": 0.95, "mean_states_per_eV_per_atom_in_ranges_from_the_fermi_level": {"−1.5 to 0 eV": 0.48, "−0.3 to 0 eV": 0.51, "0 to 0.3 eV": 1.02, "0 to 1.5 eV": 1.16}, "shares_at_the_fermi_level_percent": {"La 5d": 66, "La 4f": 8, "Rh 4d": 7, "Au 5d": 1, "the rest": 18}, "states_at_the_fermi_level_per_eV_per_atom_of_its_element": {"La 5d": 1.1, "La 4f": 0.12, "Rh 4d": 0.25, "Au 5d": 0.076}}, "ground_state": {"method": "r²SCAN", "program": "our DFT code", "energy_above_hull_meV_per_atom": 8, "magnetic_order": "none"}, "notes_on_the_results": {"notes": ["Within 1.5 eV of the Fermi level the density of states, per eV and atom and averaged over about 0.1 eV, is highest (1.39) at +1.30 eV. Within 1.5 eV of the Fermi level it is lowest (0.038) at −1.45 eV."]}, "run_times": {"this_property": ["Our DFT code, r²SCAN single point with density of states (14 atoms, 6×6×6 k-mesh, 10×10×10 k-mesh for the density of states): 84 s on 16 vCPUs (AMD EPYC)."]}}